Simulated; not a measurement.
{"formula": "Pb2Al2Si2O9", "space_group": "Pbcn", "property": "electric field gradients and quadrupole couplings", "method": {"name": "r²SCAN", "program": "dft", "known_error": "In our tests on 74 crystals, 83 quadrupole couplings of various elements lay typically 10% from the measured ones, and within 25% four times in five, though small ones can be far off."}, "notes": ["The gradients are for atoms at rest. Vzz is the tensor's principal value of largest size. A coupling is the size of eQVzz/h, for the isotope's tabulated quadrupole moment Q (Stone, IAEA, INDC(NDS)-0833, 2021). A site's number counts its element's sites in the structure's order.", "Spin–orbit coupling is left out, which can move the gradients at and beside Pb. In our tests it moved some heavy elements' by next to nothing, and Bi's in Bi₂Se₃ by over half.", "We haven't compared a gradient at Pb with measurement, so the known error doesn't cover it.", "The remaining notes are on the crystal's structure and ground state.", "The gap in r²SCAN is typically 20 to 30% too narrow, by our tests.", "With spin–orbit coupling a gap in r²SCAN is usually too narrow, so it needn't be nearer the real one than the gap without."], "caution": "The crystal's structure or ground state is in some doubt; see the notes after the results.", "values": {"sites": {"Pb": {"Vzz_1e21_V_per_m2": 27.1, "asymmetry": 0.33}, "Al1": {"Vzz_1e21_V_per_m2": -3.01, "asymmetry": 0.42, "Vzz_axis": "towards a neighbouring O", "isotope": "27Al", "quadrupole_coupling_size_MHz": 10.7, "highest_NQR_line_MHz": 3.1}, "Al2": {"Vzz_1e21_V_per_m2": -3.9, "asymmetry": 0.16, "Vzz_axis": "towards a neighbouring O", "isotope": "27Al", "quadrupole_coupling_size_MHz": 13.8, "highest_NQR_line_MHz": 4.12}, "Si": {"Vzz_1e21_V_per_m2": 2.54, "asymmetry": 0.25}, "O1": {"Vzz_1e21_V_per_m2": 7.47, "asymmetry": 0.12, "isotope": "17O", "quadrupole_coupling_size_MHz": 4.62, "highest_NQR_line_MHz": 1.38}, "O2": {"Vzz_1e21_V_per_m2": 1.42, "asymmetry": 0.49, "isotope": "17O", "quadrupole_coupling_size_MHz": 0.881, "highest_NQR_line_MHz": 0.253}, "O3": {"Vzz_1e21_V_per_m2": -6.42, "asymmetry": 0.69, "isotope": "17O", "quadrupole_coupling_size_MHz": 3.98, "highest_NQR_line_MHz": 1.11}, "O4": {"Vzz_1e21_V_per_m2": 4.27, "asymmetry": 0.68, "isotope": "17O", "quadrupole_coupling_size_MHz": 2.64, "highest_NQR_line_MHz": 0.737}, "O5": {"Vzz_1e21_V_per_m2": 4.88, "asymmetry": 0.71, "isotope": "17O", "quadrupole_coupling_size_MHz": 3.02, "highest_NQR_line_MHz": 0.838}}}, "structure": {"cell": {"a": 6.918, "b": 10.707, "c": 9.751}, "sites": [["Pb", "8d", 0.0536, 0.3043, 0.0491], ["Al", "4a", 0, 0, 0], ["Al", "4c", 0, 0.8537, 0.25], ["Si", "8d", 0.2168, 0.4116, 0.7484], ["O", "4c", 0, 0.5235, 0.25], ["O", "8d", 0.1088, 0.1415, 0.5772], ["O", "8d", 0.152, 0.007, 0.8365], ["O", "8d", 0.1846, 0.2736, 0.8161], ["O", "8d", 0.192, 0.1058, 0.096]], "relaxed_in": "r²SCAN", "starting_structure": "a measured one from the Crystallography Open Database"}, "ground_state": {"method": "r²SCAN", "program": "dft", "energy_above_hull_meV_per_atom": 0, "magnetic_order": "none"}, "notes_on_the_results": {"notes": ["By Löwdin's projections, Al1's p orbital along the axis of Vzz holds 0.45 electrons, and the two across it 0.42 each on average; Al2's p orbital along the axis of Vzz holds 0.45 electrons, and the two across it 0.41 each on average. These counts move charge from anions to cations, so they compare only between sites with like neighbours, and to about 0.03 electron. In our tests an imbalance of under 0.2 electron followed the gradient poorly.", "The remaining notes are on the crystal's structure and ground state.", "The ground state's band edges weren't searched for again with spin–orbit coupling, so its gap with that may be too wide."]}, "run_times": {"this_property": ["r²SCAN single point with electric field gradients (60 atoms, 60 k-points): 20 s on 16 vCPUs (AMD EPYC).", "r²SCAN single point (60 atoms, 60 k-points): 37 s on 16 vCPUs (AMD EPYC).", "Together these used 15 vCPU-minutes."]}}